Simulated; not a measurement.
{"formula": "K6H5Cl", "space_group": "C2/m", "property": "band gap", "method": {"name": "HSE06, without phonons or spin–orbit coupling, but for the values that name the coupling", "program": "dft"}, "notes": ["Coordinates of k are in the reciprocal axes of the conventional cell."], "values": {"band_gap_eV": 4.92, "gap_type": "indirect, but nearly direct", "valence_top_at": "Γ", "conduction_bottom_at": "zone-boundary point k = (0, 1, 0)", "least_direct_gap_eV": 4.93, "least_direct_gap_at": "zone-boundary point k = (0, 1, 0)", "band_gap_with_spin_orbit_eV": 4.92}, "structure": {"cell": {"a": 7.115, "b": 12.331, "c": 7.101, "beta": 109.45}, "sites": [["K", "4i", 0.2382, 0, 0.7647], ["K", "8j", 0.2377, 0.1758, 0.2451], ["H", "2a", 0, 0, 0], ["H", "4g", 0, 0.3333, 0], ["H", "4h", 0, 0.167, 0.5], ["Cl", "2d", 0, 0.5, 0.5]], "relaxed_in": "r²SCAN", "starting_structure": "a calculated one from the Alexandria database"}, "ground_state": {"method": "r²SCAN", "program": "dft", "energy_above_hull_meV_per_atom": 12, "band_gap_eV": 4.3, "magnetic_order": "none"}, "notes_on_the_results": {"notes": ["Spin–orbit coupling doesn't change the gap in r²SCAN on this structure, and so is taken not to change HSE06's."], "on_the_method": {"known_error": "In our tests on ten ionic halides to which it gave 4 to 6 eV, HSE06 was 1.1 to 2.6 eV narrower than the measured band gap."}}, "run_times": {"this_property": ["HSE06 single point with band energies (12 atoms, 3×3×3 k-mesh, bands at 6 k-points): 12 s on 16 vCPUs (Intel Xeon).", "r²SCAN+SOC single point with band energies (12 atoms, 36 k-points, with a search for the band edges over many further k-points): 16 s on 16 vCPUs (Intel Xeon).", "Together these used 7.5 vCPU-minutes.", "Of these, the runs added for a study of the band edges with spin–orbit coupling (methods run: r²SCAN+SOC) used 4.3 vCPU-minutes.", "A calculation may also rest on runs that weren't added for it."]}}